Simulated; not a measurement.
{"formula": "Ti", "space_group": "P6_3/mmc", "property": "the elastic constants, and the bulk, shear and Young's moduli", "method": {"name": "small strains, starting from the crystal as relaxed in MS2", "program": "VASP 6.6.1", "run_in": "MS2", "as_run": ["VASP strained the relaxed crystal, in MS2."], "in_general": "The cell is strained slightly along each independent direction, its atoms are relaxed, and the elastic constants are read from the stresses, in the ground state's own method and magnetic order. The moduli are Hill's means for a dense polycrystal at 0 K. They say how a perfect crystal gives at first, and nothing of when it yields or breaks. Our DFT code, VASP or ABINIT gives the forces and stresses, and our own scripts fit the constants to them. Outside our DFT code they also relax the atoms, and they correct VASP's stress for its cutoff."}, "notes": ["VASP strained the relaxed crystal, in MS2."], "structure": {"cell": {"a": 2.928, "c": 4.631}, "sites": [["Ti", "2c", "1/3", "2/3", 0.25]], "relaxed_in": "MS2", "starting_structure": "a measured one from the Crystallography Open Database"}, "values": {"bulk_modulus_in_GPa": 122, "shear_modulus_in_GPa": 61, "Young's_modulus_in_GPa": 157}, "notes_on_the_results": {"notes": ["Elastic constants in GPa (atoms relaxed under strains of about 2%, x along a and y in the plane of a and b): C₁₁ = 205, C₁₂ = 83.1, C₁₃ = 77.2, C₃₃ = 213, C₄₄ = 58.2.", "A polycrystal, by Hill's mean: bulk modulus 122 GPa, shear modulus 61.0 GPa, Young's modulus 157 GPa, Poisson's ratio 0.29."]}, "run_times": {"this_calculation": ["The learned potential PET-OMat, finite-difference Hessian to precondition DFT's relaxation, 4 runs (2 atoms): 1 to 10 s each on 4 vCPUs (AMD EPYC), summing to 23 s.", "VASP, MS2 relaxation in a fixed cell for the elastic constants, 2 runs (2 atoms, 14,112 k-points, 1 step): 64 to 99 s each on 16 vCPUs (AMD EPYC).", "VASP, MS2 relaxation in a fixed cell for the elastic constants, 2 runs (2 atoms, 14,112 k-points): 10 min (3 steps) and 17 min (4 steps) on 32 vCPUs (AMD EPYC).", "Together these used 15 vCPU-hours."]}}